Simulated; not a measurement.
{"formula": "Cr2C", "space_group": "Pnnm", "property": "magnetic ordering temperature, exchange couplings and magnons", "method": {"name": "r²SCAN linear response, with a classical Monte Carlo", "program": "The DFT code and UppASD 6.0.2"}, "notes": ["The spins are turned slightly, with all the electrons free to relax, and the energy is mapped on E = −Σ J e·e over pairs of unit vectors, so a positive J favours parallel spins.", "The Curie–Weiss temperature is much rougher than an ordering temperature, and can have the wrong sign where couplings compete.", "A coupling's neighbours are the number of such pairs that an atom of its first site has, on average.", "The remaining notes are on the crystal's structure and ground state.", "r²SCAN puts the magnetic metals Cr, Fe and Co too low in energy beside many of their compounds, so one that has been made can seem unstable, most of all where that element is among its competing phases.", "r²SCAN can give a metal moments that are too large, or that the real one lacks, and can choose the wrong order."], "caution": "Some of these results are doubtful; see the notes after them.", "values": {"neel_temperature_K": 998, "mean_field_temperature_K": 1460, "curie_weiss_temperature_K": -1410, "model_keeps_the_order": true, "magnon_bandwidth_meV": 439, "fastest_magnon_speed_km_per_s": 110, "slowest_magnon_speed_km_per_s": 68, "mean_spins_with_what_they_induce_μB": {"Cr": 2.06}, "chief_couplings": [{"pair": "Cr–Cr", "distance_Å": 2.62, "neighbours": 1, "spins": "opposed", "J_meV": -154.1}, {"pair": "Cr–Cr", "distance_Å": 2.69, "neighbours": 1, "spins": "opposed", "J_meV": -7.5}, {"pair": "Cr–Cr", "distance_Å": 2.8, "neighbours": 4, "spins": "opposed", "J_meV": -19.0}, {"pair": "Cr–Cr", "distance_Å": 2.88, "neighbours": 4, "spins": "parallel", "J_meV": 16.9}, {"pair": "Cr–Cr", "distance_Å": 2.94, "neighbours": 2, "spins": "parallel", "J_meV": 7.2}, {"pair": "Cr–Cr", "distance_Å": 3.94, "neighbours": 2, "spins": "opposed", "J_meV": 14.1}, {"pair": "Cr–Cr", "distance_Å": 3.99, "neighbours": 2, "spins": "opposed", "J_meV": -36.5}, {"pair": "Cr–Cr", "distance_Å": 4.05, "neighbours": 1, "spins": "opposed", "J_meV": -43.4}, {"pair": "Cr–Cr", "distance_Å": 5.88, "neighbours": 2, "spins": "parallel", "J_meV": -15.6}]}, "structure": {"cell": {"a": 4.53, "b": 4.77, "c": 2.941}, "sites": [["Cr", "4g", 0.2453, 0.3545, 0], ["C", "2a", 0, 0, 0]], "relaxed_in": "r²SCAN", "starting_structure": "a calculated one from the Alexandria database"}, "ground_state": {"method": "r²SCAN", "program": "dft", "energy_above_hull_meV_per_atom": 13, "magnetic_order": "antiferromagnetic"}, "notes_on_the_results": {"notes": ["The state that began with all its spins parallel has lost its moments, and lies 76 meV per spin above this order in r²SCAN, which is far less than parallel spins do in the model. So its spins don't follow the model, and none of these values can be relied on.", "In this calculation it is a metal.", "All of one atom's couplings add up to: Cr +379 meV. In such a sum each counts as positive where it favours this order. The model fades them out between 12 and 24 Å, and each sum is of the faded ones, though the chief couplings are given whole. In the model, parallel spins lie 372 meV per spin above this order, with the structure held.", "In the model this order is stable against every small turn, so no spiral, canting or other order lies lower.", "Couplings that oppose this order cancel 35% of those that favour it. The Monte Carlo's figure is sensitive to errors in that share.", "The magnons are from linear spin-wave theory without anisotropy. The higher magnons would be broadened by the electrons' spin flips.", "The response is on a k-mesh of 1,458 points, with a smearing of 0.1 eV.", "A metal's distant couplings converge slowly. In our test on 142 metals of up to 16 atoms, by the force theorem, a k-mesh 1.5 times as fine, with the couplings faded out by 36 Å, changed the mean-field temperature by a median 1%. It changed those stiffnesses and magnon speeds that we would give as values by a median 3%, and one in ten by over 14%, and it reversed the order's stability against small turns in 9 of the metals.", "The remaining notes are on the crystal's structure and ground state.", "Another structure of this formula, one built by analogy with a form of V₂C, in space group Pbcn, lies 8 meV per atom below the crystal."]}, "run_times": {"this_property": ["r²SCAN single point (6 atoms, 224 k-points, spin-polarised, light settings): 8 s on 4 vCPUs (AMD EPYC).", "r²SCAN single point with exchange couplings (6 atoms, 1,458 k-points, spin-polarised): 12 min on 8 vCPUs (Intel Xeon).", "UppASD, classical Heisenberg Monte Carlo temperature scan with the model's ground state and spin waves (4 spins and 7,300 couplings per cell, supercells of some thousands of spins): 12 min on 4 vCPUs (AMD EPYC).", "Together these used 2.3 vCPU-hours."]}}